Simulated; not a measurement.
{"material": "amorphous La₂Si₂O₇ on 3C-SiC", "family": "amorphous insulators on silicon, germanium and other cubic channels", "design": {"channel": "3C-SiC", "host": "La", "guest": "Si", "share": 0.5, "nitrogen": 0}, "what": "one periodic stack of amorphous La₂Si₂O₇ and 3C-SiC(001), with two interfaces", "formula": "La14C60O69Si84", "method": "A stack is periodic, with two abrupt interfaces on 3C-SiC(001), and has no native oxide, interlayer, hydrogen or fixed charge. Both of the channel's faces end in Si. The insulator has just enough extra anions to take the electrons of the faces' cut bonds. The insulator was melted and quenched between the faces by the learned potential PET-MAD, with every mass set to 25 u, under restraints that keep the channel whole, its back bonds free of anions, the anions apart and the film unpolarised. Then r²SCAN relaxed it for up to about eight steps at one k-point, with the channel's inner planes held, and lined up the two sides by the potentials at their atoms. The insulator's edges are medians over 6 cells of the glass alone, which PET-MAD quenched and r²SCAN relaxed. They are from PBE0 with 1/ε∞ of exact exchange, in one snapshot of PET-MAD's zero-point and 300 K vibrations. The channel's edges are HSE06's at r²SCAN's lattice, with the valence edge raised as spin–orbit coupling raises r²SCAN's. The code is our DFT code, but for the channel's lattice and spin–orbit shift and the glass's ε∞, which are VASP's.", "check_against_measurements": {"summary": "This method failed its check, against internal photoemission from one group on 12 channels and photoemission from seven groups on silicon. Between channels, a change in the insulator's conduction edge over the channel's valence edge was 0.68 eV off (root mean square), where 0.5 was allowed and predicting no change gives 0.70. A change of insulator was 0.69 eV off for electrons, against 0.64, and 0.87 for holes, against 0.92. Without silica, both were about twice as far off as predicting no change. Against internal photoemission, the conduction edges of insulators other than silica lay 0.5 eV too low on silicon, on average, and 0.5 eV too high on germanium. Barriers for holes were 0.7 eV too high on average, and Al₂O₃'s and HfO₂'s on silicon 0.9 to 2.3 eV too high. Nine of the alloy channels weren't compared, SiGe among them. The channel's gap, which the barrier for electrons subtracts, is unchecked, as are the density, the permittivity and the bonds.", "properties": {}}, "caveats": ["The potential feels no long-range field, and it sets where the ions near the interface end up, and so the interface's dipole. Melting eight pairs again in r²SCAN moved their mean barriers by up to 0.7 eV, and the standard errors leave that out.", "A stack has a gap if r²SCAN gives it over 0.3 eV at its one k-point. The others are averaged in, and the mean is unsound if they are the majority.", "By our own rule, a cell is partly crystallised if its cations' strongest Bragg peak is over half a perfect crystal's. Glassy ones have 0.15 to 0.4 of it, and some lie between.", "The hybrid's gaps of these glasses can miss those of real films by about 2 eV either way. Silica's is 9.9 eV against a measured 8.9 (Afanas'ev and Stesmans, 2000)."], "against_photoemission": "This very pair wasn't compared. In the check's SiO₂ on 3C-SiC, the insulator's conduction edge over the channel's valence edge is within 0.1 eV of one group's measured value, and the barrier for holes is 1.09 eV above what follows from that group's gap of the insulator. This design may miss by another amount.", "this_stack": {"electron_barrier_ev": 2.555, "hole_barrier_ev": 1.974, "r2scan_gap_at_one_k_point_ev": 2.077}, "mean_of_all_stacks": {"electron_barrier_ev": 3.373, "hole_barrier_ev": 1.16, "percent_with_a_gap": 100.0}, "partly_crystallised": false, "strongest_bragg_peak_of_the_cations": 0.341, "mean_atom_of_the_channel_faces": {"bonds_to_insulator_anions": 2.1, "bonds_to_insulator_cations": 0.0, "bonds_along_the_face": 0.0, "share_with_under_four_bonds": 0.0}, "largest_force_left_ev_angstrom": 0.064, "quench_ps": 13.8, "structure_from_learned_potential": {"lattice_angstrom": [[8.708, 4.354, 0.0], [-4.354, 8.708, 0.0], [0.0, 0.0, 29.415]], "sites_fractional": [["Si", 0.9685, 0.9863, 0.4476], ["Si", 0.3331, 0.1117, 0.4472], ["Si", 0.1865, 0.3953, 0.4413], ["Si", 0.4699, 0.5019, 0.4566], ["Si", 0.4092, 0.7772, 0.4523], ["Si", 0.6849, 0.8999, 0.4401], ["Si", 0.6122, 0.2071, 0.4379], ["Si", 0.8989, 0.2976, 0.4414], ["Si", 0.8264, 0.6069, 0.4481], ["Si", 0.11, 0.7047, 0.442], ["C", 0.2531, 0.2475, 0.4081], ["C", 0.3516, 0.9493, 0.4121], ["C", 0.4476, 0.6444, 0.4075], ["C", 0.5478, 0.3583, 0.4086], ["C", 0.6508, 0.0513, 0.4035], ["C", 0.7487, 0.7446, 0.4093], ["C", 0.8508, 0.4532, 0.4087], ["C", 0.9514, 0.1441, 0.4089], ["C", 0.0449, 0.8528, 0.4084], ["C", 0.1484, 0.5499, 0.4059], ["Si", 0.1028, 0.1953, 0.3708], ["Si", 0.2018, 0.9036, 0.3726], ["Si", 0.302, 0.5996, 0.3699], ["Si", 0.4018, 0.3029, 0.3703], ["Si", 0.4959, 0.9986, 0.3702], ["Si", 0.5965, 0.6943, 0.3713], ["Si", 0.697, 0.4051, 0.3711], ["Si", 0.8013, 0.0992, 0.3687], ["Si", 0.8981, 0.799, 0.3701], ["Si", 0.9995, 0.5008, 0.3693], ["C", 0.15, 0.05, 0.333], ["C", 0.45, 0.15, 0.333], ["C", 0.35, 0.45, 0.333], ["C", 0.65, 0.55, 0.333], ["C", 0.55, 0.85, 0.333], ["C", 0.85, 0.95, 0.333], ["C", 0.75, 0.25, 0.333], ["C", 0.05, 0.35, 0.333], ["C", 0.95, 0.65, 0.333], ["C", 0.25, 0.75, 0.333], ["Si", 0.0, 0.0, 0.296], ["Si", 0.3, 0.1, 0.296], ["Si", 0.2, 0.4, 0.296], ["Si", 0.5, 0.5, 0.296], ["Si", 0.4, 0.8, 0.296], ["Si", 0.7, 0.9, 0.296], ["Si", 0.6, 0.2, 0.296], ["Si", 0.9, 0.3, 0.296], ["Si", 0.8, 0.6, 0.296], ["Si", 0.1, 0.7, 0.296], ["C", 0.25, 0.25, 0.259], ["C", 0.35, 0.95, 0.259], ["C", 0.45, 0.65, 0.259], ["C", 0.55, 0.35, 0.259], ["C", 0.65, 0.05, 0.259], ["C", 0.75, 0.75, 0.259], ["C", 0.85, 0.45, 0.259], ["C", 0.95, 0.15, 0.259], ["C", 0.05, 0.85, 0.259], ["C", 0.15, 0.55, 0.259], ["Si", 0.1, 0.2, 0.222], ["Si", 0.2, 0.9, 0.222], ["Si", 0.3, 0.6, 0.222], ["Si", 0.4, 0.3, 0.222], ["Si", 0.5, 1.0, 0.222], ["Si", 0.6, 0.7, 0.222], ["Si", 0.7, 0.4, 0.222], ["Si", 0.8, 0.1, 0.222], ["Si", 0.9, 0.8, 0.222], ["Si", 1.0, 0.5, 0.222], ["C", 0.15, 0.05, 0.185], ["C", 0.45, 0.15, 0.185], ["C", 0.35, 0.45, 0.185], ["C", 0.65, 0.55, 0.185], ["C", 0.55, 0.85, 0.185], ["C", 0.85, 0.95, 0.185], ["C", 0.75, 0.25, 0.185], ["C", 0.05, 0.35, 0.185], ["C", 0.95, 0.65, 0.185], ["C", 0.25, 0.75, 0.185], ["Si", 0.0, 0.0, 0.148], ["Si", 0.3, 0.1, 0.148], ["Si", 0.2, 0.4, 0.148], ["Si", 0.5, 0.5, 0.148], ["Si", 0.4, 0.8, 0.148], ["Si", 0.7, 0.9, 0.148], ["Si", 0.6, 0.2, 0.148], ["Si", 0.9, 0.3, 0.148], ["Si", 0.8, 0.6, 0.148], ["Si", 0.1, 0.7, 0.148], ["C", 0.25, 0.25, 0.111], ["C", 0.35, 0.95, 0.111], ["C", 0.45, 0.65, 0.111], ["C", 0.55, 0.35, 0.111], ["C", 0.65, 0.05, 0.111], ["C", 0.75, 0.75, 0.111], ["C", 0.85, 0.45, 0.111], ["C", 0.95, 0.15, 0.111], ["C", 0.05, 0.85, 0.111], ["C", 0.15, 0.55, 0.111], ["Si", 0.1013, 0.2045, 0.0743], ["Si", 0.1971, 0.9008, 0.0753], ["Si", 0.2971, 0.5984, 0.0728], ["Si", 0.4041, 0.2996, 0.0734], ["Si", 0.5012, 0.9976, 0.0765], ["Si", 0.6001, 0.6984, 0.0761], ["Si", 0.6962, 0.3987, 0.0731], ["Si", 0.7982, 0.1013, 0.0747], ["Si", 0.9002, 0.8015, 0.076], ["Si", 0.0033, 0.5027, 0.073], ["C", 0.1495, 0.0517, 0.0393], ["C", 0.4528, 0.1417, 0.0387], ["C", 0.3568, 0.4493, 0.0338], ["C", 0.6482, 0.5533, 0.0379], ["C", 0.5498, 0.8478, 0.0405], ["C", 0.8509, 0.9504, 0.0394], ["C", 0.7441, 0.2472, 0.0342], ["C", 0.0565, 0.355, 0.034], ["C", 0.9491, 0.6568, 0.038], ["C", 0.2399, 0.7517, 0.0356], ["Si", 0.9952, 0.0169, 0.0041], ["Si", 0.3022, 0.0914, 0.004], ["Si", 0.2192, 0.3805, 0.9953], ["Si", 0.499, 0.5316, 0.9982], ["Si", 0.3956, 0.8101, 0.006], ["Si", 0.7057, 0.8829, 0.0054], ["Si", 0.6013, 0.1595, 0.9992], ["Si", 0.8989, 0.304, 0.001], ["Si", 0.8011, 0.5983, 0.0033], ["Si", 0.0783, 0.7308, 0.9981], ["Si", 0.936, 0.194, 0.7733], ["Si", 0.6727, 0.4665, 0.5319], ["O", 0.9177, 0.8534, 0.5975], ["O", 0.5922, 0.7635, 0.7051], ["O", 0.311, 0.4449, 0.4737], ["O", 0.9936, 0.3524, 0.7806], ["O", 0.7721, 0.3493, 0.5515], ["O", 0.9494, 0.1571, 0.9757], ["O", 0.4728, 0.3524, 0.6638], ["O", 0.0565, 0.6404, 0.9526], ["La", 0.3419, 0.9058, 0.6252], ["Si", 0.7478, 0.0255, 0.8289], ["O", 0.4574, 0.7758, 0.8019], ["O", 0.4267, 0.6707, 0.6433], ["O", 0.484, 0.08, 0.6626], ["Si", 0.1046, 0.1923, 0.6194], ["O", 0.2871, 0.0089, 0.8616], ["La", 0.3914, 0.1796, 0.816], ["O", 0.816, 0.9483, 0.4709], ["O", 0.036, 0.0572, 0.6459], ["O", 0.5242, 0.2128, 0.9537], ["O", 0.0793, 0.1624, 0.5652], ["O", 0.2107, 0.6977, 0.8833], ["Si", 0.4277, 0.216, 0.636], ["O", 0.3273, 0.7767, 0.7193], ["Si", 0.4871, 0.4915, 0.8432], ["O", 0.2525, 0.2254, 0.9756], ["O", 0.9759, 0.654, 0.4717], ["O", 0.4878, 0.1508, 0.4704], ["O", 0.0432, 0.0706, 0.7841], ["O", 0.6898, 0.4663, 0.7085], ["Si", 0.1563, 0.0527, 0.5306], ["O", 0.1863, 0.8176, 0.7888], ["Si", 0.5859, 0.3314, 0.9213], ["O", 0.8249, 0.9198, 0.6768], ["La", 0.1297, 0.5693, 0.8024], ["O", 0.7425, 0.3064, 0.9103], ["O", 0.0772, 0.4657, 0.8782], ["O", 0.348, 0.4516, 0.8159], ["O", 0.0417, 0.9929, 0.4967], ["O", 0.6342, 0.4916, 0.8158], ["La", 0.6375, 0.0979, 0.5486], ["O", 0.2196, 0.3989, 0.5706], ["O", 0.3857, 0.0075, 0.7605], ["O", 0.0408, 0.3484, 0.471], ["O", 0.909, 0.6376, 0.8267], ["La", 0.0058, 0.4421, 0.5572], ["O", 0.8099, 0.1806, 0.8126], ["Si", 0.0251, 0.7254, 0.6128], ["O", 0.6122, 0.5568, 0.5737], ["O", 0.5294, 0.269, 0.7473], ["O", 0.3522, 0.949, 0.9756], ["O", 0.8484, 0.9664, 0.8671], ["Si", 0.5363, 0.3986, 0.7131], ["La", 0.074, 0.9125, 0.8569], ["La", 0.6803, 0.7279, 0.6216], ["O", 0.5642, 0.4634, 0.954], ["O", 0.7551, 0.5698, 0.4965], ["O", 0.4946, 0.3443, 0.8752], ["O", 0.2607, 0.1823, 0.6386], ["O", 0.7509, 0.7428, 0.9767], ["La", 0.0304, 0.8759, 0.7219], ["O", 0.0431, 0.8835, 0.9741], ["O", 0.756, 0.2426, 0.4678], ["O", 0.955, 0.651, 0.7352], ["O", 0.5447, 0.4121, 0.5014], ["La", 0.6416, 0.0514, 0.7192], ["O", 0.6598, 0.0154, 0.9757], ["La", 0.7261, 0.6793, 0.7741], ["La", 0.4519, 0.8407, 0.8806], ["O", 0.9149, 0.6049, 0.6285], ["Si", 0.8879, 0.989, 0.6302], ["O", 0.4779, 0.2175, 0.5849], ["O", 0.2425, 0.7551, 0.4717], ["O", 0.2552, 0.1305, 0.4955], ["O", 0.8526, 0.4545, 0.9778], ["La", 0.358, 0.5605, 0.56], ["La", 0.9168, 0.4389, 0.6935], ["O", 0.7563, 0.9291, 0.7822], ["O", 0.4628, 0.6468, 0.4908], ["Si", 0.152, 0.5686, 0.9131], ["O", 0.7847, 0.094, 0.6084], ["O", 0.1162, 0.7863, 0.6542], ["O", 0.8625, 0.1893, 0.7241], ["O", 0.119, 0.6632, 0.5735], ["O", 0.5509, 0.8705, 0.4718], ["O", 0.2339, 0.945, 0.5616], ["O", 0.4923, 0.6174, 0.8778], ["Si", 0.3453, 0.8499, 0.7704], ["Si", 0.4486, 0.6795, 0.6975], ["O", 0.4424, 0.5355, 0.7257], ["O", 0.2402, 0.4723, 0.9492], ["O", 0.0213, 0.3265, 0.6337], ["O", 0.4439, 0.6796, 0.9754], ["O", 0.5556, 0.8925, 0.5887], ["La", 0.8493, 0.4144, 0.8533], ["O", 0.5868, 0.043, 0.8428]]}, "structure_after_r2scan": {"lattice_angstrom": [[8.708, 4.354, 0.0], [-4.354, 8.708, 0.0], [0.0, 0.0, 29.415]], "sites_fractional": [["Si", 0.9711, 0.9861, 0.4471], ["Si", 0.3332, 0.1117, 0.446], ["Si", 0.188, 0.3955, 0.4403], ["Si", 0.4708, 0.5013, 0.4558], ["Si", 0.4104, 0.7767, 0.4511], ["Si", 0.6866, 0.8993, 0.4391], ["Si", 0.6118, 0.2059, 0.4373], ["Si", 0.8997, 0.2974, 0.4402], ["Si", 0.8268, 0.6058, 0.4467], ["Si", 0.1101, 0.7045, 0.4408], ["C", 0.2535, 0.2477, 0.4072], ["C", 0.352, 0.9499, 0.4113], ["C", 0.4488, 0.6433, 0.4067], ["C", 0.5484, 0.358, 0.408], ["C", 0.6515, 0.0507, 0.4029], ["C", 0.7496, 0.744, 0.4085], ["C", 0.8513, 0.4527, 0.4076], ["C", 0.9526, 0.1437, 0.4083], ["C", 0.046, 0.8532, 0.4076], ["C", 0.1491, 0.5497, 0.4051], ["Si", 0.1034, 0.1955, 0.3707], ["Si", 0.2024, 0.904, 0.3724], ["Si", 0.3024, 0.5994, 0.3698], ["Si", 0.4022, 0.3031, 0.3701], ["Si", 0.4963, 0.9989, 0.3701], ["Si", 0.5969, 0.6945, 0.3712], ["Si", 0.6972, 0.4046, 0.3709], ["Si", 0.8018, 0.099, 0.3687], ["Si", 0.8987, 0.7992, 0.3701], ["Si", 0.9999, 0.5009, 0.3692], ["C", 0.15, 0.05, 0.333], ["C", 0.45, 0.15, 0.333], ["C", 0.35, 0.45, 0.333], ["C", 0.65, 0.55, 0.333], ["C", 0.55, 0.85, 0.333], ["C", 0.85, 0.95, 0.333], ["C", 0.75, 0.25, 0.333], ["C", 0.05, 0.35, 0.333], ["C", 0.95, 0.65, 0.333], ["C", 0.25, 0.75, 0.333], ["Si", 0.0, 0.0, 0.296], ["Si", 0.3, 0.1, 0.296], ["Si", 0.2, 0.4, 0.296], ["Si", 0.5, 0.5, 0.296], ["Si", 0.4, 0.8, 0.296], ["Si", 0.7, 0.9, 0.296], ["Si", 0.6, 0.2, 0.296], ["Si", 0.9, 0.3, 0.296], ["Si", 0.8, 0.6, 0.296], ["Si", 0.1, 0.7, 0.296], ["C", 0.25, 0.25, 0.259], ["C", 0.35, 0.95, 0.259], ["C", 0.45, 0.65, 0.259], ["C", 0.55, 0.35, 0.259], ["C", 0.65, 0.05, 0.259], ["C", 0.75, 0.75, 0.259], ["C", 0.85, 0.45, 0.259], ["C", 0.95, 0.15, 0.259], ["C", 0.05, 0.85, 0.259], ["C", 0.15, 0.55, 0.259], ["Si", 0.1, 0.2, 0.222], ["Si", 0.2, 0.9, 0.222], ["Si", 0.3, 0.6, 0.222], ["Si", 0.4, 0.3, 0.222], ["Si", 0.5, 1.0, 0.222], ["Si", 0.6, 0.7, 0.222], ["Si", 0.7, 0.4, 0.222], ["Si", 0.8, 0.1, 0.222], ["Si", 0.9, 0.8, 0.222], ["Si", 1.0, 0.5, 0.222], ["C", 0.15, 0.05, 0.185], ["C", 0.45, 0.15, 0.185], ["C", 0.35, 0.45, 0.185], ["C", 0.65, 0.55, 0.185], ["C", 0.55, 0.85, 0.185], ["C", 0.85, 0.95, 0.185], ["C", 0.75, 0.25, 0.185], ["C", 0.05, 0.35, 0.185], ["C", 0.95, 0.65, 0.185], ["C", 0.25, 0.75, 0.185], ["Si", 0.0, 0.0, 0.148], ["Si", 0.3, 0.1, 0.148], ["Si", 0.2, 0.4, 0.148], ["Si", 0.5, 0.5, 0.148], ["Si", 0.4, 0.8, 0.148], ["Si", 0.7, 0.9, 0.148], ["Si", 0.6, 0.2, 0.148], ["Si", 0.9, 0.3, 0.148], ["Si", 0.8, 0.6, 0.148], ["Si", 0.1, 0.7, 0.148], ["C", 0.25, 0.25, 0.111], ["C", 0.35, 0.95, 0.111], ["C", 0.45, 0.65, 0.111], ["C", 0.55, 0.35, 0.111], ["C", 0.65, 0.05, 0.111], ["C", 0.75, 0.75, 0.111], ["C", 0.85, 0.45, 0.111], ["C", 0.95, 0.15, 0.111], ["C", 0.05, 0.85, 0.111], ["C", 0.15, 0.55, 0.111], ["Si", 0.1016, 0.2043, 0.0739], ["Si", 0.1968, 0.9008, 0.0749], ["Si", 0.2973, 0.5986, 0.0724], ["Si", 0.404, 0.2994, 0.0729], ["Si", 0.5012, 0.9978, 0.0761], ["Si", 0.5998, 0.6986, 0.0757], ["Si", 0.6962, 0.399, 0.0728], ["Si", 0.7981, 0.101, 0.0744], ["Si", 0.9003, 0.8015, 0.0757], ["Si", 0.0033, 0.5026, 0.0726], ["C", 0.1496, 0.0517, 0.0387], ["C", 0.4528, 0.1417, 0.038], ["C", 0.3567, 0.4496, 0.033], ["C", 0.6479, 0.5535, 0.0373], ["C", 0.5498, 0.8479, 0.0399], ["C", 0.8508, 0.9504, 0.0391], ["C", 0.7441, 0.2471, 0.0339], ["C", 0.0569, 0.3548, 0.0335], ["C", 0.9492, 0.6569, 0.0375], ["C", 0.24, 0.752, 0.0352], ["Si", 0.995, 0.0166, 0.0035], ["Si", 0.3022, 0.0912, 0.0032], ["Si", 0.2192, 0.3797, 0.9944], ["Si", 0.4995, 0.5315, 0.9974], ["Si", 0.3955, 0.8099, 0.0052], ["Si", 0.7059, 0.8833, 0.0047], ["Si", 0.6019, 0.1594, 0.9985], ["Si", 0.8987, 0.3042, 0.0005], ["Si", 0.801, 0.5991, 0.0028], ["Si", 0.0781, 0.7314, 0.9976], ["Si", 0.9442, 0.1857, 0.7719], ["Si", 0.6753, 0.465, 0.5308], ["O", 0.9303, 0.8565, 0.5956], ["O", 0.6014, 0.7659, 0.7012], ["O", 0.3126, 0.4438, 0.4725], ["O", 0.007, 0.341, 0.7805], ["O", 0.7748, 0.3457, 0.5494], ["O", 0.9488, 0.1571, 0.9753], ["O", 0.489, 0.3579, 0.6614], ["O", 0.0568, 0.6425, 0.9518], ["La", 0.3598, 0.9131, 0.6219], ["Si", 0.7509, 0.0219, 0.8283], ["O", 0.4774, 0.7748, 0.7989], ["O", 0.4343, 0.6747, 0.6401], ["O", 0.4986, 0.0843, 0.6613], ["Si", 0.1184, 0.1904, 0.619], ["O", 0.2938, 0.0059, 0.8592], ["La", 0.4028, 0.1791, 0.8149], ["O", 0.8174, 0.9491, 0.4696], ["O", 0.0558, 0.0538, 0.6459], ["O", 0.5291, 0.2142, 0.9524], ["O", 0.087, 0.1576, 0.5651], ["O", 0.2111, 0.6945, 0.882], ["Si", 0.4435, 0.2201, 0.6346], ["O", 0.3382, 0.784, 0.7166], ["Si", 0.4886, 0.4895, 0.8425], ["O", 0.254, 0.2248, 0.9743], ["O", 0.9755, 0.6543, 0.4696], ["O", 0.4871, 0.1503, 0.4691], ["O", 0.0455, 0.0568, 0.781], ["O", 0.7013, 0.4727, 0.7079], ["Si", 0.1605, 0.0489, 0.5295], ["O", 0.2052, 0.8117, 0.7884], ["Si", 0.5908, 0.3334, 0.9209], ["O", 0.8481, 0.9094, 0.6776], ["La", 0.1358, 0.5634, 0.8011], ["O", 0.747, 0.3108, 0.9088], ["O", 0.0708, 0.4685, 0.8775], ["O", 0.3529, 0.4467, 0.8138], ["O", 0.042, 0.9905, 0.4966], ["O", 0.6331, 0.4891, 0.8139], ["La", 0.662, 0.1033, 0.5495], ["O", 0.2274, 0.3964, 0.5682], ["O", 0.3974, 0.0085, 0.7599], ["O", 0.0413, 0.3489, 0.4696], ["O", 0.9029, 0.6324, 0.8199], ["La", 0.0118, 0.4378, 0.5568], ["O", 0.8143, 0.1745, 0.8101], ["Si", 0.0369, 0.7245, 0.6085], ["O", 0.6189, 0.5568, 0.5726], ["O", 0.5401, 0.2714, 0.7448], ["O", 0.352, 0.9485, 0.9745], ["O", 0.8548, 0.9608, 0.8651], ["Si", 0.5486, 0.4031, 0.7118], ["La", 0.0794, 0.909, 0.8543], ["La", 0.6936, 0.7271, 0.6205], ["O", 0.5647, 0.4664, 0.9524], ["O", 0.758, 0.566, 0.4951], ["O", 0.4986, 0.3454, 0.8748], ["O", 0.2766, 0.1853, 0.6359], ["O", 0.7513, 0.7433, 0.9758], ["La", 0.0615, 0.8563, 0.7189], ["O", 0.0428, 0.8837, 0.9734], ["O", 0.7568, 0.2425, 0.4662], ["O", 0.0101, 0.6313, 0.732], ["O", 0.5466, 0.413, 0.5003], ["La", 0.6599, 0.0553, 0.7167], ["O", 0.6595, 0.0149, 0.9747], ["La", 0.7142, 0.6824, 0.774], ["La", 0.4536, 0.8419, 0.8813], ["O", 0.9262, 0.6058, 0.6257], ["Si", 0.9057, 0.986, 0.6318], ["O", 0.4935, 0.2179, 0.5832], ["O", 0.2435, 0.7554, 0.4694], ["O", 0.252, 0.1307, 0.4933], ["O", 0.8525, 0.4548, 0.9775], ["La", 0.3623, 0.5618, 0.5597], ["La", 0.9311, 0.4346, 0.6937], ["O", 0.751, 0.9275, 0.7814], ["O", 0.4632, 0.6467, 0.4896], ["Si", 0.1493, 0.5682, 0.9126], ["O", 0.8002, 0.0943, 0.6125], ["O", 0.1379, 0.7826, 0.6476], ["O", 0.8721, 0.1907, 0.7221], ["O", 0.1195, 0.6592, 0.5668], ["O", 0.5517, 0.8689, 0.4696], ["O", 0.2448, 0.9403, 0.5583], ["O", 0.4932, 0.6194, 0.8753], ["Si", 0.361, 0.8501, 0.7693], ["Si", 0.4564, 0.6834, 0.6943], ["O", 0.4515, 0.5398, 0.723], ["O", 0.2369, 0.4692, 0.9476], ["O", 0.034, 0.3241, 0.633], ["O", 0.4432, 0.6798, 0.9742], ["O", 0.5741, 0.8957, 0.5869], ["La", 0.849, 0.4112, 0.8493], ["O", 0.5923, 0.0417, 0.8444]]}, "definitions": "The barrier for holes is the channel's valence edge less the insulator's, and that for electrons is the insulator's conduction edge less the channel's. By our own rule, the glass's valence edge passes over one filled level for every 20 anions, which in oxides usually puts it 0.2 to 0.7 eV under the highest, and with nitrogen can put it further. Its conduction edge passes over up to as many empty levels that are spread over fewer than ten atoms.", "run_times": ["r²SCAN and HSE06 on the channel's crystal in our DFT code (8 atoms): 9 s on 16 vCPUs (AMD EPYC).", "melt, quench and vibrations of the glass with PET-MAD, 6 runs (99 atoms): 2,179 to 2,580 s each on 4 vCPUs (AMD EPYC).", "r²SCAN relaxation of the glass in our DFT code, 6 runs (99 atoms): 121 to 336 s each on 16 vCPUs (AMD EPYC, Intel Xeon).", "levels of the glass in our DFT code, once with HSE06 and twice with dielectric-dependent PBE0, 6 runs (99 atoms): 197 to 767 s each on 16 vCPUs (AMD EPYC, Intel Xeon).", "melt and quench of the insulator on the channel with PET-MAD, 10 runs (227 atoms): 1,191 to 1,538 s each on 16 vCPUs (AMD EPYC, Intel Xeon).", "r²SCAN relaxation of the stack in our DFT code, 10 runs (227 atoms): 80 to 244 s each on 16 vCPUs (AMD EPYC, Intel Xeon)."]}